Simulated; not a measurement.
{"series": "A vacancy of O at the interface, for orthorhombic Hf₀.₅Zr₀.₅O₂ between electrodes, by the electrode", "what_changes": "the electrode", "about": "These values are gathered from the members' own records, and the series may have further members that aren't given here. A pair of members is compared in the methods that have both. The methods disagree on it if two put it in opposite orders, each by more than any stated margin, and it's otherwise too close to tell if one is within that margin. Signs are counted likewise. A percentage is null where the mean size is within the margin. Agreement between methods doesn't show that they're right.", "quantities": [{"quantity": "the formation energy at the electrode's Fermi level, with atoms from their elements, in eV", "methods_and_checks": ["Plane-wave PAW DFT, with waves that fade out about a cutoff of 510 eV and end at 561, a shifted 2×2×1 k-mesh and 0.2 eV of Gaussian smearing, extrapolated to none. The meta-GGA r²SCAN relaxed all the atoms, and so did the screened hybrid HSE06 for a defect that was put over 3.5 Å into the oxide. The other values, with the meta-GGA LAK's and the GGA PBEsol's, are single points on r²SCAN's structures. Each functional's last run had a search for lower electronic states, and a free spin unless a note says otherwise. A hybrid gives the oxide the widest gap of these, and is the least suited to the metal. Against 10 measured barriers for electrons, in stacks with stoichiometric interfaces, HSE06 was 1.34 eV off on average (42% of their size), mostly too low. That failed our check, as it did no better between like cases than predicting no change. Against 8 measured barriers for electrons, in stacks with oxidised interfaces, HSE06 was 0.80 eV off on average (25% of their size), mostly too low. That failed our check, as it did no better between like cases than predicting no change. A defect's shift of the barrier had the measured sign in 9 of 9 cases in HSE06, as a median over sites, though 7 of those medians were under 0.1 eV. No formation energy or size of a shift was checked. The members also differ in their sites' own bonding. Each stack has its own density, of 6 to 11 × 10¹³ defects per cm², and no energy is corrected to a lone defect."], "members": [{"member": "TiN(111) with 5.6 more O per nm², 1.3 Å from the electrode's outer plane at interface 2, where O351 had three Ti and one Zr", "note": "In LAK, r²SCAN and PBEsol the oxide's inner atoms hold a little charge at the Fermi level, in the tails of the electrode's states or in states of their own. The clean oxide has filled states of its own in its gap, 1.1 eV under the Fermi level in r²SCAN. With a free spin HSE06 makes a false magnet of this electrode (0.19 μB on its average atom), so its values here have no spin. The oxide's first layer at interface 1 is polarised the other way, which makes a head-to-head wall about 5 Å in, with an extra O atom. The Zr atoms at the head-to-head wall can trap electrons, which then count in the charge state of a defect beside them.", "HSE06": 5.44, "LAK": 5.72, "r²SCAN": 5.76, "PBEsol": 5.41}, {"member": "TiN(111) with 5.6 more O per nm², 1.5 Å from the electrode's outer plane at interface 1, where O146 had three Ti and two Hf", "note": "In r²SCAN N106 has left its own site and taken the O's, so the values include that move, and the vacancy is no longer at the place given. In LAK, r²SCAN and PBEsol the oxide's inner atoms hold a little charge at the Fermi level, in the tails of the electrode's states or in states of their own. The clean oxide has filled states of its own in its gap, 1.1 eV under the Fermi level in r²SCAN. With a free spin HSE06 makes a false magnet of this electrode (0.19 μB on its average atom), so its values here have no spin. The oxide's first layer at interface 1 is polarised the other way, which makes a head-to-head wall about 5 Å in, with an extra O atom. The Zr atoms at the head-to-head wall can trap electrons, which then count in the charge state of a defect beside them.", "HSE06": 4.9, "LAK": 5.0, "r²SCAN": 5.27, "PBEsol": 5.19}, {"member": "TiN(111), 1.1 Å from the electrode's outer plane at interface 1, where O142 had three Ti and one Zr", "note": "In HSE06, LAK, r²SCAN and PBEsol the oxide's inner atoms hold a little charge at the Fermi level, in the tails of the electrode's states or in states of their own. With a free spin HSE06 makes a false magnet of this electrode (0.10 μB on its average atom), so its values here have no spin.", "HSE06": 5.52, "LAK": 5.58, "r²SCAN": 5.72, "PBEsol": 5.48}, {"member": "TiN(111), 1.4 Å from the electrode's outer plane at interface 2, where O355 had three Ti and two Hf", "note": "In HSE06, LAK, r²SCAN and PBEsol the oxide's inner atoms hold a little charge at the Fermi level, in the tails of the electrode's states or in states of their own. With a free spin HSE06 makes a false magnet of this electrode (0.10 μB on its average atom), so its values here have no spin. In LAK and r²SCAN the spins of far atoms differ from the clean stack's, which adds noise to that energy.", "HSE06": 5.11, "LAK": 5.28, "r²SCAN": 5.38, "PBEsol": 5.22}, {"member": "W(001) with 6.0 more O per nm², 1.4 Å from the electrode's outer plane at interface 2, where O250 had two W and one Hf", "note": "In every relaxation with r²SCAN the vacancy hopped or its surroundings rebonded, so those values are of what it became. The place, bonds and peaks given are the first site's, and it may now lie several Å from there. In r²SCAN O273 has left its site, 1.5 Å from the electrode's outer plane at interface 2, for a place 2.6 Å away and 1.4 Å from the electrode's outer plane at interface 2. So the values are of the defect together with that rearrangement. ", "HSE06": 3.64, "LAK": 3.95, "r²SCAN": 3.91, "PBEsol": 3.69}, {"member": "W(001) with 6.0 more O per nm², 2.1 Å from the electrode's outer plane at interface 1, where O83 had two Zr and one W", "HSE06": 4.41, "LAK": 4.74, "r²SCAN": 4.72, "PBEsol": 4.5}, {"member": "W(001), 1.9 Å from the electrode's outer plane at interface 2, where O258 had two Zr and one W", "note": "In PBEsol the oxide's inner atoms hold a little charge at the Fermi level, in the tails of the electrode's states or in states of their own. At interface 2 the electrode has drawn O outwards, so that the oxide's outer layers there are rebuilt and have O vacancies of their own.", "HSE06": 5.43, "LAK": 5.31, "r²SCAN": 5.5, "PBEsol": 5.31}, {"member": "W(001), 2.0 Å from the electrode's outer plane at interface 1, where O82 had two Hf and one W", "note": "The barrier's shift is this form's, and not the defect's in general. In r²SCAN another form is 0.05 eV higher, and at this cell's density shifts it by +0.00 eV instead of +0.12. In PBEsol the oxide's inner atoms hold a little charge at the Fermi level, in the tails of the electrode's states or in states of their own. At interface 2 the electrode has drawn O outwards, so that the oxide's outer layers there are rebuilt and have O vacancies of their own.", "HSE06": 5.62, "LAK": 5.7, "r²SCAN": 5.79, "PBEsol": 5.48}], "agreement": {"margin": 0.05, "all methods": {"on_each_member's_sign": {"agree": 8, "disagree": 0}, "on_each_pair's_order": {"agree": 22, "disagree": 1, "too_close_to_tell": 5}}, "LAK against HSE06": {"on_each_member's_sign": {"agree": 8, "disagree": 0}, "on_each_pair's_order": {"agree": 24, "disagree": 1, "too_close_to_tell": 3}, "mean_difference": 0.151, "mean_absolute_difference_as_percent_of_the_mean_size": 3.6, "mean_absolute_difference_in_changes_between_members_as_percent_of_their_mean_size": 23.7}, "r²SCAN against HSE06": {"on_each_member's_sign": {"agree": 8, "disagree": 0}, "on_each_pair's_order": {"agree": 25, "disagree": 0, "too_close_to_tell": 3}, "mean_difference": 0.247, "mean_absolute_difference_as_percent_of_the_mean_size": 4.9, "mean_absolute_difference_in_changes_between_members_as_percent_of_their_mean_size": 14.9}, "PBEsol against HSE06": {"on_each_member's_sign": {"agree": 8, "disagree": 0}, "on_each_pair's_order": {"agree": 25, "disagree": 0, "too_close_to_tell": 3}, "mean_difference": 0.0262, "mean_absolute_difference_as_percent_of_the_mean_size": 2.2, "mean_absolute_difference_in_changes_between_members_as_percent_of_their_mean_size": 21.7}}}, {"quantity": "the shift of the electron barrier at the nearer interface, scaled in proportion to 10¹⁴ defects per cm², in eV", "methods_and_checks": ["Plane-wave PAW DFT, with waves that fade out about a cutoff of 510 eV and end at 561, a shifted 2×2×1 k-mesh and 0.2 eV of Gaussian smearing, extrapolated to none. The meta-GGA r²SCAN relaxed all the atoms, and so did the screened hybrid HSE06 for a defect that was put over 3.5 Å into the oxide. The other values, with the meta-GGA LAK's and the GGA PBEsol's, are single points on r²SCAN's structures. Each functional's last run had a search for lower electronic states, and a free spin unless a note says otherwise. A hybrid gives the oxide the widest gap of these, and is the least suited to the metal. Against 10 measured barriers for electrons, in stacks with stoichiometric interfaces, HSE06 was 1.34 eV off on average (42% of their size), mostly too low. That failed our check, as it did no better between like cases than predicting no change. Against 8 measured barriers for electrons, in stacks with oxidised interfaces, HSE06 was 0.80 eV off on average (25% of their size), mostly too low. That failed our check, as it did no better between like cases than predicting no change. A defect's shift of the barrier had the measured sign in 9 of 9 cases in HSE06, as a median over sites, though 7 of those medians were under 0.1 eV. No formation energy or size of a shift was checked. The members also differ in their sites' own bonding. Each stack has its own density, of 6 to 11 × 10¹³ defects per cm², and no energy is corrected to a lone defect."], "members": [{"member": "TiN(111) with 5.6 more O per nm², 1.3 Å from the electrode's outer plane at interface 2, where O351 had three Ti and one Zr", "note": "In LAK, r²SCAN and PBEsol the oxide's inner atoms hold a little charge at the Fermi level, in the tails of the electrode's states or in states of their own. The clean oxide has filled states of its own in its gap, 1.1 eV under the Fermi level in r²SCAN. With a free spin HSE06 makes a false magnet of this electrode (0.19 μB on its average atom), so its values here have no spin. The oxide's first layer at interface 1 is polarised the other way, which makes a head-to-head wall about 5 Å in, with an extra O atom. The Zr atoms at the head-to-head wall can trap electrons, which then count in the charge state of a defect beside them.", "HSE06": 0.03, "LAK": 0.03, "r²SCAN": 0.02, "PBEsol": 0.02}, {"member": "TiN(111) with 5.6 more O per nm², 1.5 Å from the electrode's outer plane at interface 1, where O146 had three Ti and two Hf", "note": "In r²SCAN N106 has left its own site and taken the O's, so the values include that move, and the vacancy is no longer at the place given. In LAK, r²SCAN and PBEsol the oxide's inner atoms hold a little charge at the Fermi level, in the tails of the electrode's states or in states of their own. The clean oxide has filled states of its own in its gap, 1.1 eV under the Fermi level in r²SCAN. With a free spin HSE06 makes a false magnet of this electrode (0.19 μB on its average atom), so its values here have no spin. The oxide's first layer at interface 1 is polarised the other way, which makes a head-to-head wall about 5 Å in, with an extra O atom. The Zr atoms at the head-to-head wall can trap electrons, which then count in the charge state of a defect beside them.", "HSE06": 0.27, "LAK": 0.19, "r²SCAN": 0.19, "PBEsol": 0.14}, {"member": "TiN(111), 1.1 Å from the electrode's outer plane at interface 1, where O142 had three Ti and one Zr", "note": "In HSE06, LAK, r²SCAN and PBEsol the oxide's inner atoms hold a little charge at the Fermi level, in the tails of the electrode's states or in states of their own. With a free spin HSE06 makes a false magnet of this electrode (0.10 μB on its average atom), so its values here have no spin.", "HSE06": -0.05, "LAK": -0.03, "r²SCAN": -0.03, "PBEsol": -0.03}, {"member": "TiN(111), 1.4 Å from the electrode's outer plane at interface 2, where O355 had three Ti and two Hf", "note": "In HSE06, LAK, r²SCAN and PBEsol the oxide's inner atoms hold a little charge at the Fermi level, in the tails of the electrode's states or in states of their own. With a free spin HSE06 makes a false magnet of this electrode (0.10 μB on its average atom), so its values here have no spin. In LAK and r²SCAN the spins of far atoms differ from the clean stack's, which adds noise to that energy.", "HSE06": 0.03, "LAK": 0.02, "r²SCAN": 0.02, "PBEsol": 0.03}, {"member": "W(001) with 6.0 more O per nm², 2.1 Å from the electrode's outer plane at interface 1, where O83 had two Zr and one W", "HSE06": -0.27, "LAK": -0.25, "r²SCAN": -0.23, "PBEsol": -0.19}, {"member": "W(001), 1.9 Å from the electrode's outer plane at interface 2, where O258 had two Zr and one W", "note": "In PBEsol the oxide's inner atoms hold a little charge at the Fermi level, in the tails of the electrode's states or in states of their own. At interface 2 the electrode has drawn O outwards, so that the oxide's outer layers there are rebuilt and have O vacancies of their own.", "HSE06": -0.11, "LAK": -0.09, "r²SCAN": -0.09, "PBEsol": -0.11}, {"member": "W(001), 2.0 Å from the electrode's outer plane at interface 1, where O82 had two Hf and one W", "note": "The barrier's shift is this form's, and not the defect's in general. In r²SCAN another form is 0.05 eV higher, and at this cell's density shifts it by +0.00 eV instead of +0.12. In PBEsol the oxide's inner atoms hold a little charge at the Fermi level, in the tails of the electrode's states or in states of their own. At interface 2 the electrode has drawn O outwards, so that the oxide's outer layers there are rebuilt and have O vacancies of their own.", "HSE06": 0.16, "LAK": 0.15, "r²SCAN": 0.16, "PBEsol": 0.13}], "agreement": {"margin": 0.02, "all methods": {"on_each_member's_sign": {"agree": 5, "disagree": 0, "too_close_to_tell": 2}, "on_each_pair's_order": {"agree": 19, "disagree": 0, "too_close_to_tell": 2}}, "LAK against HSE06": {"on_each_member's_sign": {"agree": 6, "disagree": 0, "too_close_to_tell": 1}, "on_each_pair's_order": {"agree": 20, "disagree": 0, "too_close_to_tell": 1}, "mean_difference": -0.00571, "mean_absolute_difference_as_percent_of_the_mean_size": 17.4, "mean_absolute_difference_in_changes_between_members_as_percent_of_their_mean_size": 17.4}, "r²SCAN against HSE06": {"on_each_member's_sign": {"agree": 5, "disagree": 0, "too_close_to_tell": 2}, "on_each_pair's_order": {"agree": 20, "disagree": 0, "too_close_to_tell": 1}, "mean_difference": -0.00286, "mean_absolute_difference_as_percent_of_the_mean_size": 19.6, "mean_absolute_difference_in_changes_between_members_as_percent_of_their_mean_size": 20.1}, "PBEsol against HSE06": {"on_each_member's_sign": {"agree": 6, "disagree": 0, "too_close_to_tell": 1}, "on_each_pair's_order": {"agree": 19, "disagree": 0, "too_close_to_tell": 2}, "mean_difference": -0.01, "mean_absolute_difference_as_percent_of_the_mean_size": 29.3, "mean_absolute_difference_in_changes_between_members_as_percent_of_their_mean_size": 33.0}}}, {"quantity": "the energy of moving that O atom to a place between the electrode's inner atoms, in eV", "methods_and_checks": ["Plane-wave PAW DFT, with waves that fade out about a cutoff of 510 eV and end at 561, a shifted 2×2×1 k-mesh and 0.2 eV of Gaussian smearing, extrapolated to none. The meta-GGA r²SCAN relaxed all the atoms, and so did the screened hybrid HSE06 for a defect that was put over 3.5 Å into the oxide. The other values, with the meta-GGA LAK's and the GGA PBEsol's, are single points on r²SCAN's structures. Each functional's last run had a search for lower electronic states, and a free spin unless a note says otherwise. A hybrid gives the oxide the widest gap of these, and is the least suited to the metal. Against 10 measured barriers for electrons, in stacks with stoichiometric interfaces, HSE06 was 1.34 eV off on average (42% of their size), mostly too low. That failed our check, as it did no better between like cases than predicting no change. Against 8 measured barriers for electrons, in stacks with oxidised interfaces, HSE06 was 0.80 eV off on average (25% of their size), mostly too low. That failed our check, as it did no better between like cases than predicting no change. A defect's shift of the barrier had the measured sign in 9 of 9 cases in HSE06, as a median over sites, though 7 of those medians were under 0.1 eV. No formation energy or size of a shift was checked. The members also differ in their sites' own bonding. Each stack has its own density, of 6 to 11 × 10¹³ defects per cm², and no energy is corrected to a lone defect."], "members": [{"member": "TiN(111) with 5.6 more O per nm², 1.3 Å from the electrode's outer plane at interface 2, where O351 had three Ti and one Zr", "note": "In LAK, r²SCAN and PBEsol the oxide's inner atoms hold a little charge at the Fermi level, in the tails of the electrode's states or in states of their own. The clean oxide has filled states of its own in its gap, 1.1 eV under the Fermi level in r²SCAN. With a free spin HSE06 makes a false magnet of this electrode (0.19 μB on its average atom), so its values here have no spin. The oxide's first layer at interface 1 is polarised the other way, which makes a head-to-head wall about 5 Å in, with an extra O atom. The Zr atoms at the head-to-head wall can trap electrons, which then count in the charge state of a defect beside them.", "HSE06": 6.52, "LAK": 7.19, "r²SCAN": 6.9, "PBEsol": 6.5}, {"member": "TiN(111) with 5.6 more O per nm², 1.5 Å from the electrode's outer plane at interface 1, where O146 had three Ti and two Hf", "note": "In r²SCAN N106 has left its own site and taken the O's, so the values include that move, and the vacancy is no longer at the place given. In LAK, r²SCAN and PBEsol the oxide's inner atoms hold a little charge at the Fermi level, in the tails of the electrode's states or in states of their own. The clean oxide has filled states of its own in its gap, 1.1 eV under the Fermi level in r²SCAN. With a free spin HSE06 makes a false magnet of this electrode (0.19 μB on its average atom), so its values here have no spin. The oxide's first layer at interface 1 is polarised the other way, which makes a head-to-head wall about 5 Å in, with an extra O atom. The Zr atoms at the head-to-head wall can trap electrons, which then count in the charge state of a defect beside them.", "HSE06": 5.99, "LAK": 6.47, "r²SCAN": 6.4, "PBEsol": 6.28}, {"member": "TiN(111), 1.1 Å from the electrode's outer plane at interface 1, where O142 had three Ti and one Zr", "note": "In HSE06, LAK, r²SCAN and PBEsol the oxide's inner atoms hold a little charge at the Fermi level, in the tails of the electrode's states or in states of their own. With a free spin HSE06 makes a false magnet of this electrode (0.10 μB on its average atom), so its values here have no spin.", "HSE06": 6.8, "LAK": 7.09, "r²SCAN": 6.87, "PBEsol": 6.58}, {"member": "TiN(111), 1.4 Å from the electrode's outer plane at interface 2, where O355 had three Ti and two Hf", "note": "In HSE06, LAK, r²SCAN and PBEsol the oxide's inner atoms hold a little charge at the Fermi level, in the tails of the electrode's states or in states of their own. With a free spin HSE06 makes a false magnet of this electrode (0.10 μB on its average atom), so its values here have no spin. In LAK and r²SCAN the spins of far atoms differ from the clean stack's, which adds noise to that energy.", "HSE06": 6.39, "LAK": 6.78, "r²SCAN": 6.53, "PBEsol": 6.32}, {"member": "W(001) with 6.0 more O per nm², 1.4 Å from the electrode's outer plane at interface 2, where O250 had two W and one Hf", "note": "In every relaxation with r²SCAN the vacancy hopped or its surroundings rebonded, so those values are of what it became. The place, bonds and peaks given are the first site's, and it may now lie several Å from there. In r²SCAN O273 has left its site, 1.5 Å from the electrode's outer plane at interface 2, for a place 2.6 Å away and 1.4 Å from the electrode's outer plane at interface 2. So the values are of the defect together with that rearrangement. ", "HSE06": 3.93, "LAK": 4.25, "r²SCAN": 3.81, "PBEsol": 3.35}, {"member": "W(001) with 6.0 more O per nm², 2.1 Å from the electrode's outer plane at interface 1, where O83 had two Zr and one W", "HSE06": 4.69, "LAK": 5.04, "r²SCAN": 4.61, "PBEsol": 4.16}, {"member": "W(001), 1.9 Å from the electrode's outer plane at interface 2, where O258 had two Zr and one W", "note": "In PBEsol the oxide's inner atoms hold a little charge at the Fermi level, in the tails of the electrode's states or in states of their own. At interface 2 the electrode has drawn O outwards, so that the oxide's outer layers there are rebuilt and have O vacancies of their own.", "HSE06": 5.47, "LAK": 5.31, "r²SCAN": 5.11, "PBEsol": 4.72}, {"member": "W(001), 2.0 Å from the electrode's outer plane at interface 1, where O82 had two Hf and one W", "note": "The barrier's shift is this form's, and not the defect's in general. In r²SCAN another form is 0.05 eV higher, and at this cell's density shifts it by +0.00 eV instead of +0.12. In PBEsol the oxide's inner atoms hold a little charge at the Fermi level, in the tails of the electrode's states or in states of their own. At interface 2 the electrode has drawn O outwards, so that the oxide's outer layers there are rebuilt and have O vacancies of their own.", "HSE06": 5.67, "LAK": 5.7, "r²SCAN": 5.4, "PBEsol": 4.89}], "agreement": {"margin": 0.05, "all methods": {"on_each_member's_sign": {"agree": 8, "disagree": 0}, "on_each_pair's_order": {"agree": 26, "disagree": 1, "too_close_to_tell": 1}}, "LAK against HSE06": {"on_each_member's_sign": {"agree": 8, "disagree": 0}, "on_each_pair's_order": {"agree": 27, "disagree": 1}, "mean_difference": 0.296, "mean_absolute_difference_as_percent_of_the_mean_size": 5.9, "mean_absolute_difference_in_changes_between_members_as_percent_of_their_mean_size": 26.0}, "r²SCAN against HSE06": {"on_each_member's_sign": {"agree": 8, "disagree": 0}, "on_each_pair's_order": {"agree": 27, "disagree": 0, "too_close_to_tell": 1}, "mean_difference": 0.0213, "mean_absolute_difference_as_percent_of_the_mean_size": 4.0, "mean_absolute_difference_in_changes_between_members_as_percent_of_their_mean_size": 29.6}, "PBEsol against HSE06": {"on_each_member's_sign": {"agree": 8, "disagree": 0}, "on_each_pair's_order": {"agree": 27, "disagree": 0, "too_close_to_tell": 1}, "mean_difference": -0.332, "mean_absolute_difference_as_percent_of_the_mean_size": 7.1, "mean_absolute_difference_in_changes_between_members_as_percent_of_their_mean_size": 40.2}}}, {"quantity": "the energy of moving that O atom to a place in a vacancy of N that the electrode already has, in eV", "methods_and_checks": ["Plane-wave PAW DFT, with waves that fade out about a cutoff of 510 eV and end at 561, a shifted 2×2×1 k-mesh and 0.2 eV of Gaussian smearing, extrapolated to none. The meta-GGA r²SCAN relaxed all the atoms, and so did the screened hybrid HSE06 for a defect that was put over 3.5 Å into the oxide. The other values, with the meta-GGA LAK's and the GGA PBEsol's, are single points on r²SCAN's structures. Each functional's last run had a search for lower electronic states, and a free spin unless a note says otherwise. A hybrid gives the oxide the widest gap of these, and is the least suited to the metal. Against 10 measured barriers for electrons, in stacks with stoichiometric interfaces, HSE06 was 1.34 eV off on average (42% of their size), mostly too low. That failed our check, as it did no better between like cases than predicting no change. Against 8 measured barriers for electrons, in stacks with oxidised interfaces, HSE06 was 0.80 eV off on average (25% of their size), mostly too low. That failed our check, as it did no better between like cases than predicting no change. A defect's shift of the barrier had the measured sign in 9 of 9 cases in HSE06, as a median over sites, though 7 of those medians were under 0.1 eV. No formation energy or size of a shift was checked. The members also differ in their sites' own bonding. Each stack has its own density, of 6 to 11 × 10¹³ defects per cm², and no energy is corrected to a lone defect."], "members": [{"member": "TiN(111) with 5.6 more O per nm², 1.3 Å from the electrode's outer plane at interface 2, where O351 had three Ti and one Zr", "note": "In LAK, r²SCAN and PBEsol the oxide's inner atoms hold a little charge at the Fermi level, in the tails of the electrode's states or in states of their own. The clean oxide has filled states of its own in its gap, 1.1 eV under the Fermi level in r²SCAN. With a free spin HSE06 makes a false magnet of this electrode (0.19 μB on its average atom), so its values here have no spin. The oxide's first layer at interface 1 is polarised the other way, which makes a head-to-head wall about 5 Å in, with an extra O atom. The Zr atoms at the head-to-head wall can trap electrons, which then count in the charge state of a defect beside them.", "HSE06": 0.99, "LAK": 0.88, "r²SCAN": 0.83, "PBEsol": 0.83}, {"member": "TiN(111) with 5.6 more O per nm², 1.5 Å from the electrode's outer plane at interface 1, where O146 had three Ti and two Hf", "note": "In r²SCAN N106 has left its own site and taken the O's, so the values include that move, and the vacancy is no longer at the place given. In LAK, r²SCAN and PBEsol the oxide's inner atoms hold a little charge at the Fermi level, in the tails of the electrode's states or in states of their own. The clean oxide has filled states of its own in its gap, 1.1 eV under the Fermi level in r²SCAN. With a free spin HSE06 makes a false magnet of this electrode (0.19 μB on its average atom), so its values here have no spin. The oxide's first layer at interface 1 is polarised the other way, which makes a head-to-head wall about 5 Å in, with an extra O atom. The Zr atoms at the head-to-head wall can trap electrons, which then count in the charge state of a defect beside them.", "HSE06": 0.46, "LAK": 0.16, "r²SCAN": 0.34, "PBEsol": 0.61}, {"member": "TiN(111), 1.1 Å from the electrode's outer plane at interface 1, where O142 had three Ti and one Zr", "note": "In HSE06, LAK, r²SCAN and PBEsol the oxide's inner atoms hold a little charge at the Fermi level, in the tails of the electrode's states or in states of their own. With a free spin HSE06 makes a false magnet of this electrode (0.10 μB on its average atom), so its values here have no spin.", "HSE06": 1.14, "LAK": 0.82, "r²SCAN": 0.86, "PBEsol": 0.94}, {"member": "TiN(111), 1.4 Å from the electrode's outer plane at interface 2, where O355 had three Ti and two Hf", "note": "In HSE06, LAK, r²SCAN and PBEsol the oxide's inner atoms hold a little charge at the Fermi level, in the tails of the electrode's states or in states of their own. With a free spin HSE06 makes a false magnet of this electrode (0.10 μB on its average atom), so its values here have no spin. In LAK and r²SCAN the spins of far atoms differ from the clean stack's, which adds noise to that energy.", "HSE06": 0.73, "LAK": 0.52, "r²SCAN": 0.52, "PBEsol": 0.68}], "agreement": {"margin": 0.05, "all methods": {"on_each_member's_sign": {"agree": 4, "disagree": 0}, "on_each_pair's_order": {"agree": 5, "disagree": 1}}, "LAK against HSE06": {"on_each_member's_sign": {"agree": 4, "disagree": 0}, "on_each_pair's_order": {"agree": 5, "disagree": 1}, "mean_difference": -0.235, "mean_absolute_difference_as_percent_of_the_mean_size": 28.3, "mean_absolute_difference_in_changes_between_members_as_percent_of_their_mean_size": 31.3}, "r²SCAN against HSE06": {"on_each_member's_sign": {"agree": 4, "disagree": 0}, "on_each_pair's_order": {"agree": 5, "disagree": 0, "too_close_to_tell": 1}, "mean_difference": -0.192, "mean_absolute_difference_as_percent_of_the_mean_size": 23.2, "mean_absolute_difference_in_changes_between_members_as_percent_of_their_mean_size": 23.0}, "PBEsol against HSE06": {"on_each_member's_sign": {"agree": 4, "disagree": 0}, "on_each_pair's_order": {"agree": 6, "disagree": 0}, "mean_difference": -0.065, "mean_absolute_difference_as_percent_of_the_mean_size": 16.9, "mean_absolute_difference_in_changes_between_members_as_percent_of_their_mean_size": 50.4}}}]}